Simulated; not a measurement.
{"formula": "Ti3Pd2Al3", "space_group": "Pmmm", "property": "a calculation that gave no result", "of": {"calculation": "magnetocrystalline anisotropy", "settings": {"functional": "r2SCAN", "self-consistent": false}}, "method": {"name": "magnetocrystalline anisotropy, for the crystal as relaxed in r²SCAN", "program": "dft"}, "notes": ["The remaining notes are on the crystal's structure and ground state.", "r²SCAN can give a metal moments that are too large, or that the real one lacks, and can choose the wrong order."], "structure": {"cell": {"a": 4.052, "b": 4.097, "c": 7.446}, "sites": [["Ti", "1a", 0, 0, 0], ["Ti", "2s", 0.5, 0, 0.2469], ["Pd", "2r", 0, 0.5, 0.2598], ["Al", "1c", 0, 0, 0.5], ["Al", "1f", 0.5, 0.5, 0], ["Al", "1h", 0.5, 0.5, 0.5]], "relaxed_in": "r²SCAN", "starting_structure": "a calculated one from the Alexandria database"}, "ground_state": {"method": "r²SCAN", "program": "dft", "energy_above_hull_meV_per_atom": 37, "magnetic_order": "antiferromagnetic"}, "notes_on_the_results": {"notes": ["The anisotropy is not settled, since the spins' response to spin–orbit coupling could not be solved."]}, "run_times": {"this_calculation": ["r²SCAN single point with force-theorem magnetic anisotropy, stopped by an error (16 atoms, 150 k-points, spin-polarised): 1.7 min on 16 vCPUs (Intel Xeon)."]}}